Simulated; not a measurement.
{"formula": "SrCoNiSi2", "space_group": "I-4m2", "property": "Bader charges", "method": {"name": "r²SCAN, with Bader's analysis of the density", "program": "our DFT code", "known_error": "In our tests on over 100 crystals, our DFT code's and VASP's mean charges of an element differed by 0.01 e in the median, and by about 0.3 e at most, in perchlorates, where our DFT code's match a calculation with all the electrons."}, "notes": ["A Bader charge is not an oxidation state: in a salt it's usually smaller, and in an alloy it also counts how the atoms share the space.", "Our own script averages the atoms' charges, and gives any maximum of the density on a bond between two like atoms of a non-metal or metalloid to those atoms.", "Electrons between the atoms, as in an electride, count as an atom's unless the density has a maximum there.", "The remaining notes are on the crystal's structure and ground state.", "r²SCAN puts the magnetic metals Cr, Fe and Co too low in energy beside many of their compounds, so one that has been made can seem unstable, most of all where that element is among its competing phases.", "r²SCAN can give a metal moments that are too large, or that the real one lacks, and can choose the wrong order."], "structure": {"cell": {"a": 4.015, "c": 10.377}, "sites": [["Sr", "2a", 0, 0, 0], ["Co", "2c", 0, 0.5, 0.25], ["Ni", "2d", 0, 0.5, 0.75], ["Si", "4e", 0, 0, 0.3545]], "relaxed_in": "r²SCAN", "starting_structure": "a calculated one from the Alexandria database"}, "values": {"mean_charges_e": {"Sr": 1.37, "Co": -0.45, "Ni": -0.56, "Si": -0.18}, "mean_basin_volumes_Å3": {"Sr": 17.1, "Co": 14.9, "Ni": 15.0, "Si": 18.3}}, "ground_state": {"method": "r²SCAN", "program": "our DFT code", "energy_above_hull_meV_per_atom": 15, "magnetic_order": "antiferromagnetic"}, "run_times": {"this_property": ["Our DFT code, r²SCAN single point with Bader charges (10 atoms, 576 k-points, spin-polarised): 29 s on 16 vCPUs (AMD EPYC)."]}}